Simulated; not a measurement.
{"formula": "CoPdIrO6", "space_group": "P-31c", "property": "magnetic ground state among collinear orders", "method": {"name": "r²SCAN+U (U = 2.3 eV on Co)", "program": "dft", "known_error": "On oxides and halides with a U in our tests, it told rightly whether a magnet has a net moment or is an antiferromagnet in 158 of 184, missed measured ordered moments by 0.3 μB on average, and gave an order to 10 of 11 that really have none. Its competing phases and elements may have used any of our builds. Put on one zero, their energies agreed within 0.13 meV per atom in nine of ten, but about one magnetic run in fifty ended in another state."}, "notes": ["The moments are spins alone, and a site's is that within a sphere whose radius is about 0.4 of its atom's shortest bond. That holds only a third to three quarters of a 4d or 5d ion's spin.", "The values with spin–orbit coupling rest on a further run, with no atom moved and the spins started along c. All the others leave it out.", "The polarisation is averaged over about 0.1 eV, and is negative since it favours the spin of the negative moments.", "Moments that are too large can reverse the polarisation's sign, as they do in iron.", "The magnetic orders were compared without spin–orbit coupling, which is strong on Ir, and can change which is lowest."], "caution": "Some of these results are doubtful; see the notes after them.", "structure": {"cell": {"a": 5.067, "c": 8.695}, "sites": [["Co", "2b", 0, 0, 0], ["Pd", "2c", "1/3", "2/3", 0.25], ["Ir", "2d", "2/3", "1/3", 0.25], ["O", "12i", 0.0092, 0.3534, 0.6283]], "relaxed_in": "r²SCAN+U (U = 2.3 eV on Co)", "starting_structure": "a calculated one from the Alexandria database"}, "values": {"magnetic_order": "ferrimagnetic", "kind_of_order_is_decided_in_this_method": false, "net_moment_μB_per_formula_unit": 0.01, "magnetisation_T": 0.001, "site_moments_μB": {"Co": 2.52, "Pd": -0.03, "Ir": -0.98, "O": -0.19}, "spin_polarisation_at_fermi_level_percent": -19, "with_spin_orbit": {"sizes_of_spin_moments_μB": {"Co": 2.52, "Ir": 0.89, "O": 0.17}, "net_spin_moment_μB_per_formula_unit": 0.26}, "without_it_on_the_same_k_points": {"sizes_of_spin_moments_μB": {"Co": 2.52, "Ir": 0.98, "O": 0.18}, "net_spin_moment_μB_per_formula_unit": 0.02}, "list_of_orders": [{"order": "the ground state's order (spins opposed in all of the Co–Ir pairs at 3.66 Å and none of the Ir–Ir pairs at 5.27 Å)", "energy_meV_per_magnetic_atom": -82}, {"order": "spins opposed in 2/3 of the Co–Ir pairs at 3.66 Å and 2/3 of the Ir–Ir pairs at 5.27 Å", "energy_meV_per_magnetic_atom": -81}, {"order": "spins opposed in half of the Co–Ir pairs at 3.66 Å and 2/3 of the Ir–Ir pairs at 5.27 Å", "energy_meV_per_magnetic_atom": -71}, {"order": "parallel spins", "energy_meV_per_magnetic_atom": 0}]}, "ground_state": {"method": "r²SCAN+U", "program": "dft", "energy_above_hull_meV_per_atom": 84}, "notes_on_the_results": {"notes": ["Another order lies about as low in the rougher runs, and the net moment is small, so the kind of order isn't decided.", "By their coarse meshes of k-points, the list's energies can be several meV off.", "Spins are opposed in all of the Co–Ir pairs at 3.64 Å and in none of the Co–Co pairs at 4.35 Å.", "This is the lowest state found from 12 collinear starts. The list's distances and energies, per Co or Ir atom, are from rougher runs with fewer k-points, on the structure relaxed from parallel spins. With the two compared states relaxed and with the full k-points, this state lies 85 meV per Co or Ir atom below parallel spins. The list leaves out further states, from −70 up.", "The Co and Ir ions lie on a symmetry axis and, by a rough count from the net moment, may have their d level partly filled, and no run started from a Jahn–Teller distortion that alternates from ion to ion. So r²SCAN+U could have missed a gap that needs such a distortion, or an order of the orbitals or charges.", "The electrons with a U may settle in several states, and this is the lowest that a search found in this cell.", "It isn't a half-metal: the spin of the negative moments has a gap of 1.42 eV, but the bands that touch have opposite spins.", "The crystal comes out as a metal with its U, which suits insulators: a U favours moments, and an order of charges or orbitals that would open a gap can be missed.", "Spin–orbit coupling takes the ground state's density of states at the Fermi level from 0.09 to 0.22 per eV per atom."]}}